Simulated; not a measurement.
{"step": "Al(N(CH3)2)I* → Al(N(CH3)2)* + I*", "face": "D0₂₃-ZrAl₃(110)", "about": "Part of a network of reactions for the thermal atomic layer deposition of ZrAl3 on itself. The slab was cut from the crystal at rev-vdW-DF2's lattice (a = 4.007, c = 17.296 Å), and is 8.6 Å thick, with its lowest 57% of atoms held and Al outermost. In rev-vdW-DF2 it had the lowest surface energy of 26 endings of 5 low-index faces that aren't polar, each in its smallest cell, at chemical potentials midway between those of the film's equilibria with its two neighbouring solids. In rev-vdW-DF2's tests of this slab with Cl, CO and an adatom, a finer k-mesh than the energies' moved an energy of adsorption by up to 0.03 eV (1.9%), a wider cell (where the site was the same) by 0.01 eV (0.7%), and more held layers by 0.05 eV (3.6%), where the percentages are of those energies' mean size. The film is taken to be this form of the crystal, though it may grow in another, or be amorphous.", "method": "Plane-wave PAW DFT in our DFT code. rev-vdW-DF2 made the structures and vibrations, from starts that learned potentials proposed, and r²SCAN+rVV10, optB88-vdW and RPBE are single points on those structures. optB88-vdW is close kin to rev-vdW-DF2, so their agreement shows little, and RPBE has no dispersion, so it binds large fragments too weakly. A star marks what is adsorbed. Each fragment is alone in its cell on a clean face, where a film that grows is crowded and rough. Energies are electronic, with no zero-point energy unless they say so. The slab is Al66Zr18, with its lowest 48 atoms held, in a cell of 1.47 nm² by 27.5 Å, with a dipole correction. Its k-mesh is 2×2 shifted for structures and 3×3 shifted for energies, which are extrapolated from a Gaussian smearing of 0.2 eV. Each energy had a search for lower electronic states. rev-vdW-DF2's also tested for a magnet, and the other methods have spin only where it found one. Wavenumbers are with the slab held still, so by the reduced mass the stretch of a bond to one of its atoms is too low, by up to about half where that atom is much the lighter. Reactants and products are each at their lowest found, and apart, from runs that aren't among those timed here. Atoms count as bonded within 1.22 times the sum of their covalent radii plus 0.1 Å, and hollows of different stacking aren't told apart.", "search": "The learned potential PET-MAD began 18 scans and 40 guesses with the bonds half made, and refined the lowest, which it also tried at 24 other places. Another learned potential climbed from 32 copies of the lowest tops. DFT tried 3 of the lowest paths, and a lower one may exist. Moves between sites and conformers are taken to be faster than the step. One calculator jumped between all these structures, which is the likely cause of any warning on its trajectory's energy.", "known_errors": ["Against 15 barriers of small molecules on Ru, Rh, Ir and NiAl, derived from measurements (three are those of functionals that match molecular beams, one of them RPBE), the mean absolute error was 0.41 eV (46% of the mean size) in rev-vdW-DF2, 0.50 (55%) in r²SCAN+rVV10, 0.35 (39%) in optB88-vdW and 0.16 (18%) in RPBE. On average rev-vdW-DF2 put the 7 from the gas 0.56 eV (77%) too low, the 5 splittings on the surface 0.29 eV (31%) too low and the 3 recombinations 0.28 eV (22%) too high. In rev-vdW-DF2, 29 differences between them of over 0.2 eV (0.87 on average) were 58% off, and 86% had the right sign. So rev-vdW-DF2 missed our pass mark (0.2 eV and 25%, with differences under 50% off and 85% right in sign). RPBE met it. Trends between faces are barely tested. No measured case had a halogen, a precursor or a large ligand, or was on Mo or a silicide.", "In all 26 whole reactions that were checked against tabulated enthalpies (of metal halides, carbonyls and RuO₄), all four methods put the way from the gaseous precursor to the film too far uphill, by a mean 1.6 to 1.9 eV a molecule (47% to 57% of the mean size). Their spread doesn't show this error, and how it's shared among the steps is unknown.", "A random 162 steps were searched again on PET-MAD alone, about three times as hard and from another seed. In rev-vdW-DF2 its top was over 0.1 eV lower (about 14% of a typical barrier) in 24, and that much higher in 11. Only 10 of the lower ones were converged saddles that lead to the products, and those were at most 0.5 eV lower.", "As a test of the program alone, VASP made r²SCAN+rVV10 single points on the same structures for 1099 steps of smaller fragments without spin. Its barriers differed from our DFT code's by a mean 0.004 eV (0.6% of their mean size), and by at most 0.03."], "outcome": "The top is a saddle that was converged on DFT's forces, with a negative curvature along its mode. DFT relaxations from its two sides gave the structures before and after it. Those could stop at 0.05 eV/Å, so either may be a shelf and no true minimum.", "top_above_the_reactants_eV": {"rev-vdW-DF2": 0.4, "r²SCAN+rVV10": 0.49, "optB88-vdW": 0.42, "RPBE": 0.42, "range": "0.09 eV, 21% of their mean size (0.09 eV without RPBE)"}, "reaction_energy_eV": {"rev-vdW-DF2": 0.33, "r²SCAN+rVV10": 0.31, "optB88-vdW": 0.36, "RPBE": 0.28, "range": "0.08 eV, 25% of their mean size (0.05 eV without RPBE)", "signs": "agree"}, "rates": {"about": "By transition-state theory, at kT/h over the highest in free energy of the top and the two sides, with no tunnelling, diffusion or count of equivalent paths. Where two fragments meet, a constant is per site, and is to be multiplied by both coverages. The adsorbate's atoms vibrate harmonically on a rigid slab, with imaginary modes and those under 50 cm⁻¹ raised to that, which understates the entropy of what is loosely bound.", "°C": [200, 300, 400], "forward": {"rev-vdW-DF2_zero_point_change_to_the_top_eV": -0.02, "rev-vdW-DF2_prefactor_over_the_top_at_300_°C_per_s": "3.0e+12", "log10_rate_constant_per_s": {"rev-vdW-DF2": [8.3, 9.1, 9.6], "r²SCAN+rVV10": [7.4, 8.3, 9.0], "optB88-vdW": [8.2, 8.9, 9.5], "RPBE": [8.2, 9.0, 9.5], "range": [0.9, 0.8, 0.6], "range_without_RPBE": [0.9, 0.8, 0.6]}}, "backward": {"rev-vdW-DF2_zero_point_change_to_the_top_eV": -0.01, "rev-vdW-DF2_prefactor_over_the_top_at_300_°C_per_s": "3.0e+12", "log10_rate_constant_per_s": {"rev-vdW-DF2": [11.8, 11.9, 12.0], "r²SCAN+rVV10": [10.7, 11.0, 11.3], "optB88-vdW": [11.9, 12.0, 12.1], "RPBE": [11.1, 11.3, 11.5], "range": [1.2, 1.0, 0.8], "range_without_RPBE": [1.2, 1.0, 0.8]}}}, "in_rev-vdW-DF2": {"apart": {"Al(N(CH3)2)I*": "Al to 4 Al and 1 Zr; N to 1 Al", "Al(N(CH3)2)*": "Al to 5 Al; N to 1 Al", "I*": "I to 2 Al"}, "along_the_path": {"before": {"eV_against_the_top_on_the_structures_mesh": -0.44, "parting_Al1–I11_Å": 2.58, "bonded": "Al to 4 Al and 1 Zr; N to 1 Al"}, "top": {"eV_against_the_top_on_the_structures_mesh": 0.0, "parting_Al1–I11_Å": 3.52, "bonded": "Al to 3 Al and 1 Zr; N to 1 Al; I to 1 Al"}, "after": {"eV_against_the_top_on_the_structures_mesh": -0.08, "parting_Al1–I11_Å": 4.22, "bonded": "Al to 4 Al and 1 Zr; N to 1 Al; I to 2 Al"}}, "at_the_top": {"bonds_to_the_slab_Å": {"Al1–Al(s)": [2.68, 2.71, 3.02], "Al1–Zr(s)": [2.69], "N6–Al(s)": [2.11], "I11–Al(s)": [2.71]}, "own_bonds_Å": {"Al1–N6": 1.94, "C2–N6": 1.48, "N6–C7": 1.48}, "bader_charge_e": -1.1, "bader_charges_e": {"Al1": 0.49, "C2": 0.3, "N6": -1.51, "C7": 0.28, "I11": -0.7}, "work_function_eV": {"clean": 4.21, "with_it": 3.98}, "d_band_centre_of_the_bonded_atoms_when_clean_eV": 1.24, "largest_move_of_a_slab_atom_Å": 0.23, "wavenumbers_cm-1": "43i 33 75 82 103 108 169 183 214 232 249 259 333 393 523 884 1018 1073 1094 1132 1207 1384 1410 1416 1433 1437 1453 2897 2900 2957 2967 2968 2990", "structure_Å": "Al1 0.00 0.00 1.10; C2 1.79 -1.72 2.70; H3 2.84 -2.03 2.81; H4 1.35 -1.57 3.70; H5 1.25 -2.54 2.20; N6 1.70 -0.48 1.89; C7 2.41 0.61 2.59; H8 2.00 0.76 3.60; H9 2.31 1.55 2.03; H10 3.49 0.36 2.69; I11 -3.13 -0.76 2.53; Zr(s) -0.39 -0.28 -1.55; Al(s) -0.93 2.34 0.17; Al(s) -2.82 0.26 0.04; Al(s) 2.30 -0.79 -0.11"}}, "run_times": ["a search for a fragment's poses with the learned potential PET-MAD (95 atoms): 699 s on 16 vCPUs (Intel Xeon).", "a search for a step's saddles with the learned potential PET-MAD (95 atoms): 1,935 s on 16 vCPUs (AMD EPYC).", "rev-vdW-DF2 search for a saddle and its ends in our DFT code, with the learned potential PET-MAD choosing the steps (95 atoms): 681 s on 16 vCPUs (Intel Xeon).", "rev-vdW-DF2 relaxation of a slab in our DFT code (84 atoms): 34 s on 16 vCPUs (Intel Xeon).", "rev-vdW-DF2 single point on a slab in our DFT code, with a search for lower electronic states, 3 runs (84 to 95 atoms): 20 to 343 s each on 16 vCPUs (AMD EPYC).", "r²SCAN+rVV10 single point on a slab in our DFT code, with a search for lower electronic states, 2 runs (84 to 95 atoms): 112 to 151 s each on 16 vCPUs (AMD EPYC).", "optB88-vdW single point on a slab in our DFT code, with a search for lower electronic states, 2 runs (84 to 95 atoms): 46 to 71 s each on 16 vCPUs (AMD EPYC).", "RPBE single point on a slab in our DFT code, with a search for lower electronic states, 2 runs (84 to 95 atoms): 30 to 35 s each on 16 vCPUs (AMD EPYC).", "searches for saddles and their ends with a learned potential, and not DFT (95 atoms): 30 s on one shared H100.", "rev-vdW-DF2 force constants of an adsorbate by finite differences in our DFT code, 2 runs (95 atoms): 605 to 1,018 s each on 16 vCPUs (AMD EPYC, Intel Xeon)."]}